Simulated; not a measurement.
{"formula": "LuPd2Sn", "space_group": "Fm-3m", "property": "plasma frequency and Fermi velocity", "method": {"name": "r²SCAN", "program": "The DFT code and BoltzTraP2 26.3.1", "known_error": "In our tests on 28 metals, its plasma frequencies missed the measured ones by 13% in the median and were mostly too high, most of all in the magnets Fe and FeSn, at 1.7 and 2.6 times the measured."}, "notes": ["BoltzTraP2 interpolated the bands from 256 irreducible k-points. The sums over the Fermi surface are at 300 K, without spin–orbit coupling. The plasma frequency is Drude's, unscreened. All electrons are taken to have one mean free path λ, which isn't calculated. Correlations that make electrons heavier are left out."], "values": {"plasma_frequency_eV": 4.96, "rms_fermi_velocity_1e5_m_per_s": 6.62, "resistivity_times_mean_free_path_1e-16_ohm_m2": 13.8}, "structure": {"cell": {"a": 6.666}, "sites": [["Lu", "4a", 0, 0, 0], ["Pd", "8c", 0.25, 0.25, 0.25], ["Sn", "4b", 0.5, 0.5, 0.5]], "relaxed_in": "r²SCAN", "starting_structure": "a measured one from the Crystallography Open Database"}, "ground_state": {"method": "r²SCAN", "program": "dft", "energy_above_hull_meV_per_atom": 0, "magnetic_order": "none"}, "notes_on_the_results": {"notes": ["On their own k-mesh, these sums have 0.40 states per eV and atom at the Fermi level."]}, "run_times": {"this_property": ["r²SCAN single point with band energies, 5 runs (4 atoms, 9×9×9 k-mesh): from 5 s (bands at 45 k-points) to 28 s (bands at 320 k-points) on 4 vCPUs, summing to 69 s.", "BoltzTraP2, band interpolation and Boltzmann transport, 3 runs (4 atoms, 4 bands): from 13 s (45 irreducible k-points) to 13 s (256 irreducible k-points) on 4 vCPUs (AMD EPYC), summing to 39 s.", "Together these used 7.2 vCPU-minutes."]}}